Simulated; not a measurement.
{"property": "core-level binding energies and their shifts (XPS)", "surface": "bare monoclinic HfO₂(-111)", "species": "SiMe2(NMe2)2 (bis(dimethylamino)dimethylsilane), adsorbed whole. 2 of its N are each bonded to 1 Hf of the surface.", "structure_from": "r²SCAN+rVV10 in our DFT code relaxed it, after a search with a learned potential. It's the lowest structure found in which the adsorbate stays whole, but the search also met a lower product of a reaction. In that functional it lies at -1.84 eV from the clean slab and the free adsorbate.", "series": ["Core levels after adsorption of SiMe2(NMe2)2 on bare oxides, changing the oxide", "Core levels after adsorption of SiMe2(NMe2)2 on monoclinic HfO₂(-111), changing how the surface is ended"], "slab": "The slab was cut from the bulk crystal, with 3 trilayers, of which the lowest is held. Its back is bare and relaxed. Here its cell has 72 O, 36 Hf, Si, 6 C, 18 H and 2 N in all, on 1.31 nm², which makes 0.76 of the added species per nm².", "definition": "A binding energy is the energy that takes one electron out of that atom's core shell, with the other electrons relaxed and the nuclei held, as in the main line of an X-ray photoelectron spectrum (XPS). It counts from the clean face's vacuum level, with the substrate's own lines held where they are on the clean face, as spectra are aligned in practice. A measured spectrum counts from the sample's Fermi level, and so lies several eV lower, so it's the distances between the lines here, the substrate's included, that compare with one. A shift is this line less the other, so that a positive one is a higher binding energy. Its initial-state part is the change in the depth of the shell's Kohn–Sham level without a hole, and its final-state part is the rest, which is negative where the hole is better screened. Satellites, multiplets and vibrations are left out.", "method": "Plane-wave PAW DFT in VASP 6.6.1, in r²SCAN, HSE06 and PBEsol, all on that one structure, with a cutoff of 450 eV, real-space projectors, Gaussian smearing of 0.05 eV, the Γ point, and the Coulomb kernel cut off across the vacuum. The PAW files are O, Hf_sv_GW, Si_GW, C, H and N_GW. Each energy is the difference of two self-consistent total energies, with and without the hole (ΔSCF). The hole is spherical and has no spin, and the rest of the core is frozen. The runs have no spin. The electron leaves the slab. Our own classical correction turns the thin slab, with a hole in every cell, into a thick solid with one hole. It treats the hole as a charge in a layered dielectric (after Komsa and Pasquarello, Phys. Rev. Lett. 110, 095505, 2013), whose permittivity is the slab's own answer to a field in r²SCAN. With a hole the bands' fillings are held, with few or no empty bands, so VASP's warnings of too few bands and of their order are expected. The energy is minimised until a step gains under 3 meV, or for at most 16 steps (twice, if those still gain over 30), in PBEsol from the ground state's orbitals, and then in each other functional from the last one's. That aims at the state which grows out of the ground state, though where the hole pulls an empty level down, electrons can drift into it. Charges are Bader's, from critic2, and count the hole's own. They're only a rough guide to a shift, since a hole makes its atom's basin swell, and the border between two atoms of one element moves easily. So a species' gain of Bader electrons overstates what the hole draws from the slab, most of all where its atom is bonded to the surface. A bond here is a distance within about 0.4 Å of the sum of two covalent radii.", "scale": "The calculation gives only differences, so each functional is made to match one measured line of each element, which no shift depends on: Si 2p3/2 at 107.1 eV in SiH4 gas (our estimate from the 107.3 eV that Ozaki et al., 2016 give for Si 2p, which we take for the doublet's centre); N 1s at 405.52 eV in NH3 gas (as given by Jana and Herbert, 2023); C 1s at 290.84 eV in CH4 gas (as given by Wang and Chong, 2025); Hf 4f7/2 at 14.2 eV from the Fermi level in hafnium (as given by the X-Ray Data Booklet), with HSE06 made to match r²SCAN on HfCl4 gas instead; O 1s at 539.9 eV in H2O gas (as given by Ozaki et al., 2016). ", "known_errors": "Our lab check was on OH, water and small molecules on oxides, half of them on TiO₂. r²SCAN missed 14 measured shifts between two lines of one element in one sample by 0.30 eV on average, or 11% of their mean size (HSE06 by 0.31 eV and PBEsol by 0.29 eV), and by 1.1 at most, and had the right sign in 14 of the 14 of 0.2 eV or more. It missed 4 distances between lines of unlike elements by 0.34 eV on average, or 0.16% (HSE06 by 0.26 eV and PBEsol by 0.53 eV), and by 0.5 at most. That met our own marks. It had no case like this one, with such a species on this sort of substrate, so these values' errors may be larger. A transition metal's own line in a compound is less sure: r²SCAN missed 6 measured shifts of Ti, Cr, Fe and Co between gases by 0.45 eV on average, or 18% (HSE06 by 0.30 eV). The scale of Hf is set in a metallic crystal, and carries over to other materials less well. On such scales r²SCAN's binding energies of gases were off from measurements by -0.1 to +0.1 eV for Sn, -1.2 to -0.3 eV for Ti, -1.1 to -0.3 eV for Cr, +0.3 to +0.4 eV for Fe and +0.2 to +0.9 eV for Co (at most 0.3%), and no other element was tested. A distance between such a line and another element's has that error too, and shifts between like compounds should be surer. On the molecules by which we chose the PAW files, r²SCAN's shifts differed on average from those of all-electron PySCF, whose whole core relaxes, by 0.18 eV for Si (7%; 6 molecules; 0.11 eV in the final-state part alone), 0.04 eV for N (1%; 8 molecules; 0.02 eV in the final-state part alone), 0.05 eV for C (1%; 10 molecules; 0.03 eV in the final-state part alone), 0.04 eV for Hf (2%; 3 molecules; 0.25 eV in the final-state part alone) and 0.03 eV for O (2%; 8 molecules; 0.05 eV in the final-state part alone). In tests on a few insulators and semiconductors, a line moved by 0.03 eV on average and 0.16 at most with the holes twice as far apart, at the same coverage (21 holes, in PBEsol); by 0.03 eV on average and 0.10 at most with a thicker slab (9 holes, in PBEsol); by 0.01 eV on average and 0.08 at most with a finer k-mesh (15 holes, in PBEsol); by 0.03 eV on average and 0.13 at most with a cutoff of 600 eV and exact projectors (9 holes, in r²SCAN). Between our thin slabs of one compound, the distance of the substrate's own lines from each other varies by up to about 0.4 eV (0.7 in SrTiO₃). No shift of a surface species from a free molecule was checked against measurements, and such a one also has the error of the face's vacuum level. The lines are for this coverage, and include the field of the species in the other cells. In three PBEsol tests outside metals, a quarter of the coverage moved a line by 0.14 to 0.37 eV, or 14 to 27% of the species' change to the vacuum level. A line also depends on its structure: bonds 0.02 Å shorter moved one molecule's Hf 4f by 0.22 eV.", "substrate": {"about": "Its own lines are of a hole on one atom near the clean slab's middle, which is only 4 Å under its outermost atoms, moved by their initial-state shifts to the mean of that element's atoms there.", "binding_energy_eV": {"Hf 4f7/2": {"r²SCAN": 21.57, "HSE06": 21.54, "PBEsol": 21.24}, "O 1s": {"r²SCAN": 535.48, "HSE06": 535.48, "PBEsol": 535.65}}, "standard_deviation_of_those_atoms'_levels_in_r²SCAN_eV": {"Hf": 0.1, "O": 0.33}, "electronic_permittivity_in_the_slab's_middle_in_r²SCAN": 4.5, "change_of_the_vacuum_level_from_the_clean_face's_in_r²SCAN_eV": -1.12}, "lines": [{"line": "Si 2p3/2", "atom": "Si1", "which_is": "Si in SiMe2(NMe2)2, bonded to 2 N and 2 C", "atoms_like_it_with_itself": 1, "bond_lengths_ang": {"N": [1.8, 1.82], "C": [1.85, 1.88]}, "height_over_the_clean_face's_outermost_heavy_atom_ang": 2.3, "binding_energy_eV": {"r²SCAN": 106.77, "HSE06": 106.82, "PBEsol": 106.71}, "shifts": [{"from": "free SiMe2(NMe2)2's Si bonded to 2 N and 2 C", "eV": {"r²SCAN": 0.83, "HSE06": 0.85, "PBEsol": 0.8}, "initial-state_part_in_r²SCAN_eV": 1.92, "final-state_part_in_r²SCAN_eV": -1.09}], "in_r²SCAN": {"bader_charge_without_and_with_the_hole_e": [2.89, 2.27], "species'_gain_of_bader_electrons_with_the_hole": 0.14, "correction_for_the_hole's_images_already_included_eV": 2.78}}, {"line": "N 1s", "atom": "N2", "which_is": "N in SiMe2(NMe2)2, bonded to 2 C and Si, and to Hf of the surface", "atoms_like_it_with_itself": 2, "bond_lengths_ang": {"C": [1.48, 1.49], "Si": [1.8], "surface Hf": [2.62]}, "height_over_the_clean_face's_outermost_heavy_atom_ang": 1.4, "binding_energy_eV": {"r²SCAN": 404.53, "HSE06": 404.6, "PBEsol": 404.64}, "shifts": [{"from": "free SiMe2(NMe2)2's N bonded to 2 C and Si", "eV": {"r²SCAN": 0.88, "HSE06": 0.92, "PBEsol": 0.83}, "initial-state_part_in_r²SCAN_eV": 2.22, "final-state_part_in_r²SCAN_eV": -1.34}], "in_r²SCAN": {"bader_charge_without_and_with_the_hole_e": [-1.48, -1.31], "species'_gain_of_bader_electrons_with_the_hole": 0.15, "range_of_the_like_atoms'_initial-state_shifts_from_this_one_eV": [0.0, 0.05], "correction_for_the_hole's_images_already_included_eV": 2.67}}, {"line": "C 1s", "atom": "C3", "which_is": "C in SiMe2(NMe2)2, bonded to 3 H and N", "atoms_like_it_with_itself": 4, "bond_lengths_ang": {"H": [1.09, 1.09, 1.1], "N": [1.48]}, "height_over_the_clean_face's_outermost_heavy_atom_ang": 2.4, "binding_energy_eV": {"r²SCAN": 291.06, "HSE06": 291.09, "PBEsol": 291.01}, "shifts": [{"from": "free SiMe2(NMe2)2's C bonded to 3 H and N", "eV": {"r²SCAN": 0.02, "HSE06": 0.04, "PBEsol": 0.0}, "initial-state_part_in_r²SCAN_eV": 1.13, "final-state_part_in_r²SCAN_eV": -1.11}], "in_r²SCAN": {"bader_charge_without_and_with_the_hole_e": [0.29, -0.79], "species'_gain_of_bader_electrons_with_the_hole": 0.12, "range_of_the_like_atoms'_initial-state_shifts_from_this_one_eV": [-0.09, 0.45], "correction_for_the_hole's_images_already_included_eV": 2.77}}, {"line": "C 1s", "atom": "C4", "which_is": "C in SiMe2(NMe2)2, bonded to 3 H and Si", "atoms_like_it_with_itself": 2, "bond_lengths_ang": {"H": [1.09, 1.09, 1.09], "Si": [1.85]}, "height_over_the_clean_face's_outermost_heavy_atom_ang": 2.4, "binding_energy_eV": {"r²SCAN": 289.56, "HSE06": 289.6, "PBEsol": 289.6}, "shifts": [{"from": "free SiMe2(NMe2)2's C bonded to 3 H and Si", "eV": {"r²SCAN": -0.01, "HSE06": 0.0, "PBEsol": -0.03}, "initial-state_part_in_r²SCAN_eV": 1.03, "final-state_part_in_r²SCAN_eV": -1.04}], "in_r²SCAN": {"bader_charge_without_and_with_the_hole_e": [-0.81, -1.45], "species'_gain_of_bader_electrons_with_the_hole": 0.11, "range_of_the_like_atoms'_initial-state_shifts_from_this_one_eV": [0.0, 0.35], "correction_for_the_hole's_images_already_included_eV": 2.78}}, {"line": "Hf 4f7/2", "atom": "Hf5", "which_is": "surface Hf bonded to 6 O, and to N of the species", "atoms_like_it_with_itself": 1, "bond_lengths_ang": {"O": [1.99, 2.07, 2.08, 2.25, 2.26, 2.28], "species N": [2.56]}, "height_over_the_clean_face's_outermost_heavy_atom_ang": -0.8, "binding_energy_eV": {"r²SCAN": 21.44, "HSE06": 21.43, "PBEsol": 21.12}, "shifts": [{"from": "the substrate's own line", "eV": {"r²SCAN": -0.13, "HSE06": -0.11, "PBEsol": -0.12}, "initial-state_part_in_r²SCAN_eV": -0.17, "final-state_part_in_r²SCAN_eV": 0.04}], "in_r²SCAN": {"bader_charge_without_and_with_the_hole_e": [2.63, 2.76], "correction_for_the_hole's_images_already_included_eV": 2.37}}, {"line": "Hf 4f7/2", "atom": "Hf6", "which_is": "surface Hf bonded to 6 O, and to N of the species", "atoms_like_it_with_itself": 1, "bond_lengths_ang": {"O": [2.06, 2.07, 2.11, 2.13, 2.25, 2.27], "species N": [2.62]}, "height_over_the_clean_face's_outermost_heavy_atom_ang": -1.1, "binding_energy_eV": {"r²SCAN": 21.76, "HSE06": 21.76, "PBEsol": 21.41}, "shifts": [{"from": "the substrate's own line", "eV": {"r²SCAN": 0.19, "HSE06": 0.22, "PBEsol": 0.17}, "initial-state_part_in_r²SCAN_eV": 0.19, "final-state_part_in_r²SCAN_eV": 0.0}], "in_r²SCAN": {"bader_charge_without_and_with_the_hole_e": [2.64, 2.75], "correction_for_the_hole's_images_already_included_eV": 2.35}}], "agreement_of_the_functionals": {"shifts_whose_sign_they_agree_on": 4, "shifts_whose_sign_they_disagree_on": 0, "other_shifts_within_0.1_eV_of_zero_in_one_or_more": 2, "their_mean_span": "0.05 eV, or 13% of the shifts' mean size"}, "clean_face's_top_atoms'_binding_energies_in_r²SCAN_eV": ["Hf bonded to 6 O, 1.4 Å deep: 21.67", "Hf bonded to 7 O, 1.4 Å deep: 21.33"], "structure": {"about": "In Å, with z along the outward normal. The atoms with lines are numbered, and the rest of the species and the slab's nearest atoms follow.", "cell_ang": [[11.87, 0.0, 0.0], [-4.945, 11.033, 0.0], [0.0, 0.0, 24.0]], "atoms": ["Si1 0.00 0.00 0.00", "N2 1.21 0.99 -0.89", "C3 0.60 -2.70 0.12", "C4 -1.60 0.92 0.12", "Hf5 0.43 -1.99 -3.11", "Hf6 0.51 1.41 -3.38", "H -2.29 0.38 0.76", "H -1.41 1.88 0.61", "H -2.12 1.10 -0.82", "C 0.61 -0.18 1.77", "H 0.69 0.80 2.23", "H 1.56 -0.69 1.88", "H -0.13 -0.74 2.35", "C 1.30 2.35 -0.29", "C 2.55 0.38 -0.76", "H 2.02 2.95 -0.86", "H 0.34 2.86 -0.36", "H 1.61 2.31 0.76", "H 3.27 1.00 -1.31", "H 2.56 -0.65 -1.13", "H 2.89 0.39 0.28", "C -1.61 -2.07 -0.52", "N -0.17 -1.69 -0.64", "H -1.95 -2.03 0.52", "H -1.72 -3.10 -0.86", "H -2.24 -1.41 -1.11", "H 0.25 -2.77 1.16", "H 1.66 -2.46 0.10", "H 0.48 -3.67 -0.37", "O 2.07 -2.80 -2.30", "O -0.74 -0.10 -2.78", "O 0.57 1.13 -5.43", "O 1.34 -2.88 -4.75", "O 1.69 -0.37 -3.42", "O 2.54 1.99 -3.44", "O -3.63 0.78 -2.32", "O 2.64 4.49 -2.31", "O -1.52 1.90 -4.23", "O -1.39 -1.92 -4.44", "O -0.10 3.53 -2.81", "O -0.74 -3.93 -2.85", "Hf 3.64 0.20 -3.77", "O -3.74 -1.69 -3.47", "O 5.51 -0.20 -2.86", "Hf -2.55 -0.02 -3.79", "Hf -2.61 -3.48 -3.76", "Hf 3.05 -3.69 -3.75", "Hf -1.16 1.97 -6.32", "Hf 3.72 3.66 -3.75", "Hf 1.12 5.36 -3.22", "Hf -1.95 3.89 -3.74"]}, "run_times": ["the ground state of a slab in VASP, in PBEsol and then r²SCAN and then HSE06, with its answer to a field (135 atoms): 3,540 s on 16 vCPUs (AMD EPYC).", "a core hole of a slab in VASP, in PBEsol and then r²SCAN and then HSE06, 6 runs (135 atoms): 1,745 to 2,438 s each on 16 vCPUs (AMD EPYC, Intel Xeon)."]}